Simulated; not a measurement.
{"what": "Modifying a surface, as before an etch: added S, on bare 4H-SiC(11-20)", "coverage": "1 S atom in the cell, which is 0.9 per nm², or 1/2 for each (1×1) cell of the unreconstructed face", "series": "The coverage changes, through 1, 4, 8 and 16 in the cell.", "method": "Plane-wave PAW DFT in our DFT code, with a smooth cutoff centred on 570 eV, a Γ-centred 3×3 mesh, a dipole correction, and Gaussian smearing of 0.02 eV, extrapolated to zero. Slabs and gases were relaxed in r²SCAN+rVV10. RPBE, rev-vdW-DF2 and HSE06 are single points on the r²SCAN+rVV10 structures and lattice, and of those only rev-vdW-DF2 has dispersion. The cell keeps the untreated lattice, so a modified layer can be strained. Energies have no zero-point, thermal or spin–orbit terms, and none is a barrier. Each slab's energy had a search for lower electronic states, spin-polarised ones included (a lighter one in HSE06). Each gas is the lowest of a few shapes, in each functional's own lowest spin, which needn't be the measured ground state.", "starting_surface": "C₅₆Si₅₆, over 107.2 Å². The slab was cut from the bulk crystal, with 7 atomic layers and a bare, relaxed back. The lowest 3 are held. The best arrangements from annealing with the learned potential PET-MAD-S were at most 0.01 eV lower in DFT.", "search": "Basin hopping with short anneals, on the learned potentials PET-MAD-XS and PET-MAD-S (1.6), which have no spin, tried 4,874 structures, with the added atoms on the surface, in its bonds and beneath it. The lowest structures with other added elements were also tried here, first on a learned potential. The surface's own atoms could move, but none was added or lost. A structure didn't count if a molecule had come off, if two like added atoms had bonded, if one lay among the held atoms, or if it stood over 6 Å above the starting top. DFT calculated 4 of them and relaxed 4, with PET-MAD-S choosing the optimiser's steps. The lowest in this cell needn't be the real surface's form, nor one that it can reach.", "known_errors": "This kind's check against measurements passed for structures, and missed for energies and levels. In r²SCAN+rVV10, 25 bond lengths of adatoms on metals, Si and Ge were off by a mean 1.3% (0.03 Å), and the commonest site was right in all 30 layers, though for I on Ni(100) the lowest structure was a rebuilt one, and not the measured overlayer. It overbound H, O, Cl and I on metals by a mean 12% of the bond to the free atom (0.41 eV in 14 cases, against a mark of 8%), and by 28% in the four with a halogen. On those 14, rev-vdW-DF2 erred by 12% and RPBE by 5%. They take the lowest calculated coverage, which can be below the measured one. In r²SCAN+rVV10, eight changes of a work function, ionisation energy or electron affinity were off by a mean 38% (0.51 eV, against a mark of 25%), and 11 of 12 measured signs were right. The largest error was 87% (2.6 eV), for O on diamond, where the search found a rebuilt layer that the real surface needn't have. No binding energy was checked on a semiconductor. Against nine measured enthalpies of reactions among main-group gases, the bare electronic energies were off by a mean 2% (0.16 eV) in r²SCAN+rVV10, 8% in RPBE, 5% in rev-vdW-DF2 and 2% in HSE06. Against four of tungsten's fluorides, which also lack spin–orbit coupling, r²SCAN+rVV10 overbound by a mean 7% (0.9 eV). Removal energies haven't been checked against measurements, and aren't etch rates. They can jump by several eV between coverages, with how well the hole heals. Of about 1,600 whose remaining atoms another calculation also reached, a fifth were over 10% lower with the rest in its lowest known form. RPBE's removal energies can be far below the others'. In one test each on Si, TiN and HfO₂, relaxing the slabs in RPBE at its own volume raised them by 1, 5 and 19% (up to 0.65 eV), which closed under a fifth of that difference. A second search, twice as hard and from another seed, ended over 0.05 eV a cell above or below the first in 3 of 78 plain overlayers, and in 33 of 76 rebuilt layers. Those 33 differed by a median 3% of the mean reaction energy (0.04 eV), and four by over 10%. On the same structures and one k-point, VASP differed from our DFT code by a mean 0.7% in both 173 reaction energies (0.01 eV) and 100 removal energies (0.03 eV).", "lowest_structure_in_r²SCAN+rVV10": "The added atoms lie on the surface, and break none of its back bonds.", "reaction_energies_eV (negative is downhill)": [{"reaction": "1/2 S₂(g) → S(surface)", "mean_from_the_starting_surface": {"r²SCAN+rVV10": -2.1, "RPBE": -1.73, "rev-vdW-DF2": -2.19, "HSE06": -1.96}, "methods_on_its_sign": "they agree"}, {"reaction": "S(g) → S(surface)", "mean_from_the_starting_surface": {"r²SCAN+rVV10": -4.52, "RPBE": -4.07, "rev-vdW-DF2": -4.65, "HSE06": -4.29}, "methods_on_its_sign": "they agree"}, {"reaction": "H₂S(g) → S(surface) + H₂(g)", "mean_from_the_starting_surface": {"r²SCAN+rVV10": -1.28, "RPBE": -0.97, "rev-vdW-DF2": -1.42, "HSE06": -1.02}, "methods_on_its_sign": "they agree"}], "taking_off_an_atom": {"about": "The energy to take one atom of the surface into the gas, alone or with ligands from within 5 Å. PET-MAD-S ranked up to 12 unlike atoms that have enough within that reach, mostly with only their own and the nearest others, and DFT relaxed what the easiest of those left behind. That had no further search, so each value is an upper bound on its reaction's energy in this cell. A lone atom was taken from a modified site. Bonds and moves are net changes, since a like atom can drop into the hole. Only these products were tried.", "from_this_surface": [{"leaves_as": "Si(g)", "its_unpaired_electrons_in_r²SCAN+rVV10": 2, "energy_eV": {"r²SCAN+rVV10": 8.01, "RPBE": 6.8, "rev-vdW-DF2": 7.41, "HSE06": 7.93}, "methods_on_the_sign": "they agree", "bonds_cut": {"C–Si": 3, "Si–S": 1}, "net_bonds_gained_by_the_rest": {"C–C": 2, "Si–S": 1, "C–Si": -2}, "atoms_tried": 1, "largest_move_of_the_rest_Å": 2.41}, {"leaves_as": "SiS(g)", "its_unpaired_electrons_in_r²SCAN+rVV10": 0, "energy_eV": {"r²SCAN+rVV10": 5.28, "RPBE": 3.82, "rev-vdW-DF2": 4.75, "HSE06": 5.07}, "methods_on_the_sign": "they agree", "bonds_cut": {"C–Si": 3, "Si–S": 1, "C–S": 1}, "net_bonds_gained_by_the_rest": {"C–C": 2, "C–Si": -2}, "its_ligands": "It had none of its 1 ligand, and took 1 from other atoms.", "atoms_tried": 8, "largest_move_of_the_rest_Å": 2.29}], "from_the_starting_surface": [{"leaves_as": "Si(g)", "its_unpaired_electrons_in_r²SCAN+rVV10": 2, "energy_eV": {"r²SCAN+rVV10": 7.31, "RPBE": 6.17, "rev-vdW-DF2": 6.78, "HSE06": 7.17}, "methods_on_the_sign": "they agree", "bonds_cut": {"C–Si": 3}, "net_bonds_gained_by_the_rest": {"C–C": 2, "C–Si": -2}, "atoms_tried": 3, "largest_move_of_the_rest_Å": 2.42, "with_the_rest_in_its_lowest_known_form": {"about": "Another calculation reached a lower structure of the remaining atoms, by taking SiS off the surface with added S (1 in the cell). Getting there from this one may take several hops, which weren't calculated.", "energy_eV": {"r²SCAN+rVV10": 7.08, "RPBE": 5.91, "rev-vdW-DF2": 6.54, "HSE06": 6.98}}}]}, "the_modified_layer": {"about": "All in r²SCAN+rVV10, as means over each group. For the surface's own atoms, two numbers are the values before and after the modification. Bonds are judged by distance. A back bond joins two of the starting surface's atoms, other than H and terminal groups, and counts as broken once it's 25% longer or another atom has gone into it. ICOHP (more negative for a stronger covalent bond, and not a bond energy) and the bond order ICOBI come from our DFT code's own, still provisional projection, and compare only between bonds of the same elements. Bader's charges are left out where their basins are in doubt. Löwdin's depend on the projection, and show only trends.", "added_atoms": [{"atoms": "1 S, bonded to 1 C and 1 Si", "height_over_those_Å": 1.21, "Bader_charge_e": -0.48, "Löwdin_charge_e": -0.05, "S–Si": {"length_Å": 2.391, "ICOHP_eV": -4.34, "ICOBI": 0.7}, "S–C": {"length_Å": 1.829, "ICOHP_eV": -7.63, "ICOBI": 0.99}}], "lowest_and_highest_added_atom_over_the_starting_top_Å": [1.22, 1.22], "mean_distance_to_the_nearest_like_added_atom_Å": {"S": 10.07}, "the_surface's_atoms": [{"atoms": "1 C, bonded to 1 S of the added atoms", "rise_Å": 0.06, "Bader_charge_e": [-2.78, -2.17], "change_of_Löwdin_charge_e": 0.28, "back_bonds_an_atom": {"before": 3.0, "kept": 3.0}, "kept_back_bonds": {"to": "Si", "length_Å": [1.799, 1.906], "ICOHP_eV": [-8.53, -6.9], "ICOBI": [1.011, 0.821]}}, {"atoms": "1 Si, bonded to 1 S of the added atoms", "rise_Å": 0.2, "Bader_charge_e": [2.76, 2.76], "change_of_Löwdin_charge_e": -0.11, "back_bonds_an_atom": {"before": 3.0, "kept": 3.0}, "kept_back_bonds": {"to": "C", "length_Å": [1.796, 1.854], "ICOHP_eV": [-8.46, -7.5], "ICOBI": [1.013, 0.871]}}], "broken_back_bonds_in_the_cell": 0}, "levels_eV": {"about": "The edges are the highest filled and lowest empty levels on the mesh, from the vacuum over the top face. The whole slab's are often states of its untreated back, so the upper half's take only levels with a third or more of their weight above about the starting slab's middle, and can jump by 1 eV or more as a level crosses that share. They are a thin slab's, which may be surface states, and aren't the bulk's ionisation energy or electron affinity.", "edges": {"r²SCAN+rVV10": {"before": {"whole_slab": [-5.64, -4.63], "upper_half": [-5.64, -4.63]}, "after": {"whole_slab": [-5.64, -4.64], "upper_half": [-5.64, -4.64]}}, "HSE06": {"before": {"whole_slab": [-5.95, -4.39], "upper_half": [-5.95, -4.39]}, "after": {"whole_slab": [-5.97, -4.42], "upper_half": [-5.97, -4.42]}}}, "rise_of_the_vacuum_level_over_the_held_atoms'_potential": {"r²SCAN+rVV10": 0.05, "RPBE": 0.04, "rev-vdW-DF2": 0.03, "HSE06": 0.06}}, "other_structures": {"others_that_r²SCAN+rVV10_relaxed_to_within_0.01_to_0.2_eV_a_cell": 0, "some_with_other_sites_or_bonds (which needn't be the next lowest)": [{"r²SCAN+rVV10_energy_above_this_one_eV_a_cell": 0.33, "added_atoms": "1 S bonded to 1 C. Broken bonds of the surface's own: 0."}]}, "structure": {"about": "Relaxed in r²SCAN+rVV10, in Cartesian Å, and without its 64 deepest atoms.", "cell": [[10.652, 0.0, 0.0], [0.0, 10.068, 0.0], [0.0, 0.0, 29.0]], "added": ["S 4.53 6.99 12.51"], "others": ["C 5.36 8.12 11.35", "C 5.26 3.29 11.34", "C 10.64 3.16 11.29", "C 0.04 8.20 11.29", "Si 5.36 5.13 11.26", "C 3.56 0.69 11.24", "C 8.91 0.67 11.21", "C 7.08 5.71 11.17", "C 1.73 5.68 11.17", "Si 5.12 9.95 11.12", "Si 10.49 9.93 11.06", "Si 3.73 2.45 11.06", "Si 1.63 7.42 11.04", "Si 0.16 4.90 11.04", "Si 7.05 7.43 11.03", "Si 9.06 2.40 11.02", "Si 6.16 2.56 9.87", "C 6.20 0.61 9.80", "Si 0.88 2.51 9.79", "Si 9.79 7.54 9.79", "Si 7.98 0.02 9.77", "Si 2.65 0.01 9.76", "Si 7.98 5.03 9.75", "C 7.95 3.15 9.75", "C 0.89 0.63 9.75", "Si 2.68 5.03 9.74", "C 2.69 8.20 9.73", "C 2.64 3.15 9.73", "C 9.74 5.66 9.73", "C 8.02 8.21 9.71", "C 4.43 5.68 9.68", "Si 4.43 7.53 9.67", "C 5.33 3.13 8.21", "C 10.65 3.13 8.20", "C 10.65 8.17 8.19", "C 3.54 0.61 8.19", "C 8.85 0.61 8.19", "Si 5.31 0.00 8.18", "Si 8.86 2.51 8.18", "Si 3.55 2.51 8.18", "Si 5.34 5.02 8.18", "Si 10.64 10.05 8.18", "C 5.35 8.19 8.18", "C 7.12 5.64 8.17", "Si 0.01 5.02 8.17", "Si 1.78 7.54 8.17", "C 1.79 5.64 8.17", "Si 7.12 7.53 8.16"]}, "beyond_DFT": {"method": "The RPA is exact exchange and the random-phase approximation's correlation on PBEsol's orbitals, in our DFT code, as single points without spin on the r²SCAN+rVV10 structures, and rSE adds renormalised single excitations. The slabs have one shifted k-point, or 2×2 where that needed a large correction, and 10 Å or more of vacuum, and the response a cutoff of 200 eV, with our DFT code's own corrections for the mesh and that cutoff. A 2×2 mesh moved three such energies by at most 2%, and six with large corrections by 1 to 22% (about 0.02 eV at most). 400 eV moved three on Si(100) by about 1%. These values haven't been checked against measurements.", "k_mesh": "1×1", "reaction": "H₂S(g) → S(surface) + H₂(g)", "mean_from_the_starting_surface_eV": {"RPA": -1.23, "RPA+rSE": -1.36}}, "run_times": ["r²SCAN+rVV10 relaxation of the starting surface in our DFT code, with other functionals' single points (112 atoms): 855 s on 16 vCPUs (Intel Xeon).", "r²SCAN+rVV10 relaxations of a gas in our DFT code, with other functionals' single points, 6 runs (1 to 3 atoms): 29 to 671 s each on 8 vCPUs (AMD EPYC).", "relaxations with the treatment undone, on the learned potential PET-MAD-S (1.6): 30 s on 16 vCPUs (AMD EPYC 9755).", "r²SCAN+rVV10 relaxations of the surfaces that products leave behind, in our DFT code, with other functionals' single points, 2 runs (111 atoms): 4,092 to 8,477 s each on 16 vCPUs (AMD EPYC 9755, Intel Xeon).", "HSE06 single points in our DFT code, from r²SCAN+rVV10's states, 2 runs (112 to 113 atoms): 55 to 106 s each on one H100.", "basin hopping on the learned potentials PET-MAD-XS and PET-MAD-S (1.6), 2 runs (113 atoms): 1,082 to 1,150 s each on 16 vCPUs (Intel Xeon).", "r²SCAN+rVV10 relaxations of a coverage's candidates in our DFT code, with other functionals' single points (113 atoms): 1,059 s on 16 vCPUs (AMD EPYC).", "relaxations with a learned potential, and not DFT (113 atoms): 1 s on one shared H100.", "the RPA on PBEsol's orbitals, in our DFT code, 4 runs (2 to 113 atoms): 11 to 46 s each on one H100."]}